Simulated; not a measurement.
{"formula": "PtN2S2", "space_group": "C2/m", "property": "large polarons", "method": {"name": "r²SCAN+rVV10, by Fröhlich's model and Feynman's solution of it, from the band masses, the Born charges and the vibrations at Γ, with the response to a field in r²SCAN", "program": "dft", "known_error": "In our tests on six simple semiconductors and halides, the electrons' coupling lay within 20% of the value that follows from measurements in five (listed by Devreese, arXiv:cond-mat/0004497) and was half of it in CuCl (whose measured phonon we took from memory), and holes, edges of d or f bands and compounds of Pb, Bi or Po weren't tested."}, "notes": ["Spin–orbit coupling is left out. Where an edge is made of the levels of Pt, other than s levels, it can change that carrier's mass severalfold, and the other values change with the mass.", "Masses are in electron masses, at the polar phonons' energy from each band edge, and α is the Fröhlich coupling. The model leaves out short-range forces, which can trap a carrier whatever its α.", "Here k is in the reciprocal vectors of the cell that is given.", "The remaining notes are on the crystal's structure and ground state.", "The gap in r²SCAN+rVV10 is typically 20 to 30% too narrow, by our tests."], "caution": "Some of these results are doubtful; see the notes after them.", "values": {"electron_frohlich_coupling": null, "electron_polaron_binding_meV": null, "electron_polaron_mass_m_e": null, "hole_frohlich_coupling": null, "hole_polaron_binding_meV": null, "hole_polaron_mass_m_e": null, "mean_longitudinal_polar_phonon_meV": 37}, "structure": {"cell": {"a": 6.117, "b": 3.528, "c": 9.237, "beta": 95.18}, "sites": [["Pt", "2a", 0, 0, 0], ["N", "4i", 0.0416, 0, 0.45], ["S", "4i", 0.3149, 0, 0.8651]], "relaxed_in": "r²SCAN+rVV10", "starting_structure": "a calculated one from the Alexandria database"}, "ground_state": {"method": "r²SCAN+rVV10", "program": "dft", "energy_above_hull_meV_per_atom": 20, "magnetic_order": "none"}, "notes_on_the_results": {"notes": ["ε∞ is 6.68 and ε₀ is 7.19, and 1/ε∞ − 1/ε₀, as a mean over directions, is 0.00984. The longitudinal polar modes that screen most lie at about 41 meV.", "Electrons, at a point near k = (0, 0.5, 0.5): the conductivity mass is 0.75, and α uses ⟨√m⟩² = 0.94. Summed over the polar modes, α is 0.19, and with a mean phonon of 36 meV the length √(ħ/2mω) is 10.6 Å. The polaron is bound by 6.8 meV, and its mass is 0.78. With the band's anisotropy, the coupling is taken to add to the polaron's mass as α = 0.24 would in a round band. By direction and band, the masses run from about 0.35 to 2.8 or more, so one mass stands for them only roughly. None of these numbers for the electrons counts as a value, since in r²SCAN+rVV10 another valley at a point near k = (0.47, 0, −0.52), or a flat stretch of the band, lies within 0.05 eV of their edge, and the model leaves that out.", "Holes, at a point near k = (0.28, 0.06, 0.06): the conductivity mass is 1.9, and α uses ⟨√m⟩² = 3.3. Summed over the polar modes, α is 0.35, and with a mean phonon of 36 meV the length √(ħ/2mω) is 5.7 Å. That is only a few atomic spacings, so the model's values are rough. The polaron is bound by 12.6 meV, and its mass is 2.1. With the band's anisotropy, the coupling is taken to add to the polaron's mass as α = 0.55 would in a round band. By direction and band, the masses run from about 0.70 to 18 or more, so one mass stands for them only roughly. None of these numbers for the holes counts as a value, since in r²SCAN+rVV10 another valley at a point near k = (0.12, 0.15, 0.04), or a flat stretch of the band, lies within 0.05 eV of their edge, and the model leaves that out."]}, "run_times": {"this_property": ["r²SCAN+rVV10 finite-difference Γ-point phonons with their ground state (5 atoms, 192 k-points): 21 s on 16 vCPUs (AMD EPYC).", "r²SCAN DFPT permittivity and Born charges with their ground state (5 atoms, 192 k-points, further k-points of its own for the field's response): 14 s on 16 vCPUs (AMD EPYC).", "r²SCAN+rVV10 single point with band energies, 8 runs (5 atoms, 98 k-points): from 6 s (bands at 196 k-points) to 8 s (bands at 45 k-points) on 4 vCPUs (AMD EPYC), summing to 54 s.", "r²SCAN+rVV10 single point with band energies (5 atoms, 98 k-points, bands at 393 k-points): 5 s on 16 vCPUs (AMD EPYC).", "Together these used 14 vCPU-minutes."]}}